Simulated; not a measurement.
{"formula": "Tm2Ni2Sn", "space_group": "P4/mbm", "property": "surface energy and work function", "of": {"face": "(1 0 0)", "termination": "Tm, with Ni at 0.38 Å beneath it as cut"}, "method": {"name": "r²SCAN on a slab", "program": "our DFT code", "known_error": "In our r²SCAN tests, work functions were 0.2 eV too low on average and up to 0.7 (37 faces of 16 crystals), and five elements' mean surface energies within 21% of measurement; compounds' are untested."}, "notes": ["The slab has no spin, so any moment that Ni would take up at the face is left out.", "The surface stress is rough: in our test on one face of a metal, it went from 0.8 to 1.9 N/m with the mesh and the thickness.", "The cut breaks 15.4 Tm–Ni (2.77 Å), 15.4 Tm–Sn (3.22 Å) and 7.7 Ni–Sn (2.88 Å) bonds per nm², for the two new faces together.", "The slab is bare and stoichiometric. A learned potential (PET-OMat) chose its cut and starting positions, from which r²SCAN relaxed it. A reconstruction may have been missed, and no other thickness was tried.", "The values leave out spin–orbit coupling.", "The remaining notes are on the crystal's structure and ground state.", "A real form can lie above another if it is made at high pressure or temperature. DFT can also misrank two forms, as r²SCAN puts rutile above anatase, and hcp Co above bcc.", "Tm is calculated as trivalent, with its 4f electrons held in the core, so their moment and levels are left out. Its PAW file is pslibrary's, regenerated with an added f projector that was set by agreement with VASP.", "The ground state's values with spin–orbit coupling are our DFT code's without it, plus the changes that VASP finds in r²SCAN, since our DFT code can't add it with our PAW files that hold 4f electrons in the core."], "values": {"surface_energy_J_per_m2": 1.46, "work_function_eV": 3.15, "tensile_surface_stress_averaged_over_directions_N_per_m": 1.2, "outer_atoms_move_out_from_slab_middle_A": {"Tm": -0.13}}, "structure": {"cell": {"a": 7.244, "c": 3.574}, "sites": [["Tm", "4g", 0.1726, 0.6726, 0], ["Ni", "4h", 0.3792, 0.8792, 0.5], ["Sn", "2b", 0, 0, 0.5]], "relaxed_in": "r²SCAN", "starting_structure": "a calculated one from the Materials Project", "slab": {"atoms": 20, "thickness_A": 14.5, "surface_cell": {"a": 3.57, "b": 7.24, "gamma": 90.0}}}, "ground_state": {"method": "r²SCAN", "program": "our DFT code", "energy_above_hull_meV_per_atom": 18, "magnetic_order_without_4f_moments": "none"}, "notes_on_the_results": {"notes": ["The remaining notes are on the crystal's structure and ground state.", "The crystal lies 18 meV per atom above another structure of this formula, one built by analogy with a form of Tm₂Ni₂Pb, in space group Cmmm."]}, "run_times": {"this_property": ["The learned potential PET-OMat, first guess at the structure, which DFT may not use (10 atoms): 14 s on 4 vCPUs (Intel Xeon).", "The learned potential PET-OMat, screening and relaxations of candidate slabs, 3 runs (at most 112 atoms): from 37 s (1 face) to 3.8 min (10 faces) on 16 vCPUs, summing to 5.7 min.", "Our DFT code, r²SCAN relaxation in a fixed cell, 4 runs (cell with vacuum): from 40 s (20 atoms, 55 k-points, 4 steps) to 3.1 min (50 atoms, 20 k-points, 6 steps) on 16 vCPUs (Intel Xeon), summing to 7.3 min.", "Our DFT code, r²SCAN single point, 7 runs: from 31 s (10 atoms, 1,152 k-points) to 5.0 min (50 atoms, 48 k-points, cell with vacuum) on 16 vCPUs (Intel Xeon), summing to 13 min.", "Together these used 6.8 vCPU-hours.", "These runs were for 4 cuts of its faces together."]}}